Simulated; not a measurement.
{"formula": "NaSi2BO6", "space_group": "C2/c", "property": "band gap", "method": {"name": "HSE06, without phonons or spin–orbit coupling, but for the values that name the coupling", "program": "dft"}, "notes": ["Coordinates of k are in the reciprocal axes of the conventional cell."], "values": {"band_gap_eV": 7.1, "gap_type": "indirect", "valence_top_at": "zone-boundary point k = (0, 1, 0)", "conduction_bottom_at": "Γ", "least_direct_gap_eV": 7.48, "least_direct_gap_at": "Γ", "band_gap_with_spin_orbit_eV": 7.1}, "structure": {"cell": {"a": 9.687, "b": 9.811, "c": 5.401, "beta": 119.75}, "sites": [["Na", "4e", 0, 0.1261, 0.25], ["Si", "8f", 0.1952, 0.4148, 0.0894], ["B", "4e", 0, 0.8007, 0.25], ["O", "8f", 0.0873, 0.2791, 0.0127], ["O", "8f", 0.1142, 0.1107, 0.7202], ["O", "8f", 0.1577, 0.4919, 0.7969]], "relaxed_in": "r²SCAN", "starting_structure": "a calculated one from the Alexandria database"}, "ground_state": {"method": "r²SCAN", "program": "dft", "energy_above_hull_meV_per_atom": 19, "band_gap_eV": 5.91, "magnetic_order": "none"}, "notes_on_the_results": {"notes": ["Spin–orbit coupling doesn't change the gap in r²SCAN on this structure, and so is taken not to change HSE06's."], "on_the_method": {"known_error": "In our tests on 19 crystals other than halides to which it gave over 6 eV, HSE06 missed the measured gap, mostly an edge of absorption, by 0.65 eV on average, and was usually too narrow."}}, "run_times": {"this_property": ["HSE06 single point with band energies (20 atoms, 24 k-points, bands at 3 k-points): 31 s on 16 vCPUs (Intel Xeon).", "r²SCAN+SOC single point with band energies (20 atoms, 45 k-points, with a search for the band edges over many further k-points): 22 s on 16 vCPUs (Intel Xeon).", "Together these used 14 vCPU-minutes.", "Of these, the runs added for a study of the band edges with spin–orbit coupling (methods run: r²SCAN+SOC) used 5.9 vCPU-minutes.", "A calculation may also rest on runs that weren't added for it."]}}